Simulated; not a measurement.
{"formula": "CsRbMoSeS2", "space_group": "C2/m", "property": "electric field gradients and quadrupole couplings", "method": {"name": "r²SCAN+rVV10", "program": "dft", "known_error": "In our tests on 74 crystals, none a known magnet or with a U, 83 quadrupole couplings lay typically 10% from the measured ones, but small ones can be far off, and in four salts with nearly degenerate d orbitals Fe's Mössbauer splittings were mostly 1.6 to 3 times too large."}, "notes": ["The gradients are for atoms at rest. Vzz is the tensor's principal value of largest size. A coupling is the size of eQVzz/h, for the isotope's tabulated quadrupole moment Q (Stone, IAEA, INDC(NDS)-0833, 2021). A site's number counts its element's sites in the structure's order.", "The gradients are those of the magnetic state, whose order, uneven filling of the orbitals or slight distortion can give a site a gradient or an asymmetry that the structure's symmetry forbids. Where it makes a site's atoms differ, the largest is given. An NQR line leaves out the hyperfine field of that order, which would split it.", "The remaining notes are on the crystal's structure and ground state.", "Without a U, the gap in r²SCAN+rVV10 of a compound with moments on an open d shell can be several times too narrow.", "r²SCAN+rVV10 can choose the wrong magnetic order, or give one to a crystal that really has none."], "caution": "Some of these results are doubtful; see the notes after them.", "structure": {"cell": {"a": 13.782, "b": 7.121, "c": 10.055, "beta": 126.44}, "sites": [["Cs", "4i", 0.2127, 0, 0.8276], ["Rb", "4i", 0.4221, 0, 0.6441], ["Mo", "4i", 0.1082, 0, 0.1652], ["Se", "4i", 0.1115, 0, 0.4037], ["S", "4g", 0, 0.2543, 0], ["S", "4i", 0.2965, 0, 0.2377]], "relaxed_in": "r²SCAN+rVV10", "starting_structure": "a calculated one from the Open Quantum Materials Database"}, "values": {"sites": {"Cs": {"Vzz_1e21_V_per_m2": 3.29, "asymmetry": 0.08, "isotope": "133Cs", "quadrupole_coupling_size_MHz": 0.273, "highest_NQR_line_MHz": 0.058}, "Rb": {"Vzz_1e21_V_per_m2": 2.4, "asymmetry": 0.13, "Vzz_axis": "at 46° to its shortest bond (to S)", "isotope": "87Rb", "quadrupole_coupling_size_MHz": 7.76, "highest_NQR_line_MHz": 3.89}, "Mo": {"Vzz_1e21_V_per_m2": -6.18, "asymmetry": 0.58, "isotope": "95Mo", "quadrupole_coupling_size_MHz": 3.29, "highest_NQR_line_MHz": 0.932}, "Se": {"Vzz_1e21_V_per_m2": 6.46, "asymmetry": 0.64}, "S1": {"Vzz_1e21_V_per_m2": 2.66, "asymmetry": 0.06, "isotope": "33S", "quadrupole_coupling_size_MHz": 4.47, "highest_NQR_line_MHz": 2.23}, "S2": {"Vzz_1e21_V_per_m2": -2.14, "asymmetry": 0.97, "isotope": "33S", "quadrupole_coupling_size_MHz": 3.6, "highest_NQR_line_MHz": 2.06}}}, "ground_state": {"method": "r²SCAN+rVV10", "program": "dft", "energy_above_hull_meV_per_atom": 31, "magnetic_order": "antiferromagnetic"}, "notes_on_the_results": {"notes": ["Where the asymmetry is near 1, Vzz's sign and axis say little.", "The remaining notes are on the crystal's structure and ground state.", "The crystal's relaxation began in space group P-1 with 12 atoms in the primitive cell, and ended within 0.03 Å of the higher symmetry of space group C2/m."]}, "run_times": {"this_property": ["r²SCAN+rVV10 single point with electric field gradients (12 atoms, 108 k-points, spin-polarised): 68 s on 16 vCPUs (AMD EPYC)."]}}